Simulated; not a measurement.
{"series": "Permittivity and gap: a (hkl) superlattice of rutile TiO₂ and SiO₂, with 1 and 1 planes of cations in turn, stress-free", "what_changes": "the layers' plane", "about": "These values are gathered from the members' own records, and the series may have further members that aren't given here. A pair of members is compared in the methods that have both. The methods disagree on it if two put it in opposite orders, each by more than any stated margin, and it's otherwise too close to tell if one is within that margin. Signs are counted likewise. A percentage is null where the mean size is within the margin. Agreement between methods doesn't show that they're right.", "quantities": [{"quantity": "1000 over the static permittivity normal to the layers", "methods_and_checks": ["DFT in VASP at 0 K, in small ordered cells, from structures that the learned potential PET-MAD proposed. Each functional has its own relaxations. A ferroelectric cell's permittivity is that of one frozen domain. So a dopant or strain that makes it more polar can lower it here, and yet raise it at room temperature, by bringing the Curie point nearer. No such permittivity has a check against measurements. Of the checks against measurements that bear on such cells, r²SCAN+rVV10 passed 1 and missed 2, as the members' records say. None was of a superlattice. Undoped rutile TiO₂ is much too soft here. Its permittivity in r²SCAN+rVV10 is about 270 along a and 440 along c, against a measured 90 and 167 at room temperature, and 115 and 251 at 4 K (Samara and Peercy). So it probably turns polar too readily with strain or dopants. In PBEsol even the stress-free crystal distorts, by its vibration at (½, ½, ¼), which the real one doesn't."], "members": [{"member": "(001)", "note": "Its own record lists a doubt.", "r²SCAN+rVV10": 8.0, "PBEsol": 2.4, "LDA": 4.8}, {"member": "(100)", "r²SCAN+rVV10": 38.1, "PBEsol": 36.6, "LDA": 40.0}, {"member": "(101)", "note": "By formal charges, its ions' shifts give a polarisation in µC/cm² of 11.2 in r²SCAN+rVV10, 16.3 in PBEsol and 14.7 in the LDA. Its own record lists a doubt.", "r²SCAN+rVV10": 22.4, "PBEsol": 30.5, "LDA": 29.3}, {"member": "(110)", "note": "By formal charges, its ions' shifts give a polarisation in µC/cm² of 6.4 in r²SCAN+rVV10, 8.2 in PBEsol and 7.5 in the LDA. Its own record lists a doubt.", "r²SCAN+rVV10": 40.1, "PBEsol": 38.2, "LDA": 41.0}], "agreement": {"margin": 0.5, "all methods": {"on_each_member's_sign": {"agree": 4, "disagree": 0}, "on_each_pair's_order": {"agree": 6, "disagree": 0}}, "PBEsol against r²SCAN+rVV10": {"on_each_member's_sign": {"agree": 4, "disagree": 0}, "on_each_pair's_order": {"agree": 6, "disagree": 0}, "mean_difference": -0.225, "mean_absolute_difference_as_percent_of_the_mean_size": 15.7, "mean_absolute_difference_in_changes_between_members_as_percent_of_their_mean_size": 37.1}, "LDA against r²SCAN+rVV10": {"on_each_member's_sign": {"agree": 4, "disagree": 0}, "on_each_pair's_order": {"agree": 6, "disagree": 0}, "mean_difference": 1.62, "mean_absolute_difference_as_percent_of_the_mean_size": 11.9, "mean_absolute_difference_in_changes_between_members_as_percent_of_their_mean_size": 27.9}}}, {"quantity": "1000 over the mean static permittivity", "methods_and_checks": ["DFT in VASP at 0 K, in small ordered cells, from structures that the learned potential PET-MAD proposed. Each functional has its own relaxations. A ferroelectric cell's permittivity is that of one frozen domain. So a dopant or strain that makes it more polar can lower it here, and yet raise it at room temperature, by bringing the Curie point nearer. No such permittivity has a check against measurements. Of the checks against measurements that bear on such cells, r²SCAN+rVV10 passed 1 and missed 2, as the members' records say. None was of a superlattice. Undoped rutile TiO₂ is much too soft here. Its permittivity in r²SCAN+rVV10 is about 270 along a and 440 along c, against a measured 90 and 167 at room temperature, and 115 and 251 at 4 K (Samara and Peercy). So it probably turns polar too readily with strain or dopants. In PBEsol even the stress-free crystal distorts, by its vibration at (½, ½, ¼), which the real one doesn't."], "members": [{"member": "(001)", "note": "Its own record lists a doubt.", "r²SCAN+rVV10": 16.9, "PBEsol": 6.4, "LDA": 11.7}, {"member": "(100)", "r²SCAN+rVV10": 16.8, "PBEsol": 6.3, "LDA": 11.7}, {"member": "(101)", "note": "By formal charges, its ions' shifts give a polarisation in µC/cm² of 11.2 in r²SCAN+rVV10, 16.3 in PBEsol and 14.7 in the LDA. Its own record lists a doubt.", "r²SCAN+rVV10": 13.1, "PBEsol": 20.3, "LDA": 19.2}, {"member": "(110)", "note": "By formal charges, its ions' shifts give a polarisation in µC/cm² of 6.4 in r²SCAN+rVV10, 8.2 in PBEsol and 7.5 in the LDA. Its own record lists a doubt.", "r²SCAN+rVV10": 24.7, "PBEsol": 28.0, "LDA": 29.9}], "agreement": {"margin": 0.4, "all methods": {"on_each_member's_sign": {"agree": 4, "disagree": 0}, "on_each_pair's_order": {"agree": 3, "disagree": 2, "too_close_to_tell": 1}}, "PBEsol against r²SCAN+rVV10": {"on_each_member's_sign": {"agree": 4, "disagree": 0}, "on_each_pair's_order": {"agree": 3, "disagree": 2, "too_close_to_tell": 1}, "mean_difference": -2.62, "mean_absolute_difference_as_percent_of_the_mean_size": 44.1, "mean_absolute_difference_in_changes_between_members_as_percent_of_their_mean_size": 191.7}, "LDA against r²SCAN+rVV10": {"on_each_member's_sign": {"agree": 4, "disagree": 0}, "on_each_pair's_order": {"agree": 3, "disagree": 2, "too_close_to_tell": 1}, "mean_difference": 0.25, "mean_absolute_difference_as_percent_of_the_mean_size": 30.2, "mean_absolute_difference_in_changes_between_members_as_percent_of_their_mean_size": 126.6}}}, {"quantity": "the permittivity between fields of ±1 MV/cm normal to the layers", "methods_and_checks": ["DFT in VASP at 0 K, in small ordered cells, from structures that the learned potential PET-MAD proposed. Each functional has its own relaxations. Of the checks against measurements that bear on such cells, r²SCAN+rVV10 passed none and missed 1, as the members' records say. None was of a superlattice."], "members": [{"member": "(001)", "note": "Its own record lists a doubt.", "r²SCAN+rVV10": 113.0, "PBEsol": 174.0, "LDA": 146.0}, {"member": "(100)", "r²SCAN+rVV10": 26.2, "PBEsol": 27.3, "LDA": 25.0}, {"member": "(101)", "note": "Its own record lists a doubt.", "r²SCAN+rVV10": 49.0, "PBEsol": 33.4, "LDA": 34.8}, {"member": "(110)", "note": "Its own record lists a doubt.", "r²SCAN+rVV10": 24.9, "PBEsol": 26.2, "LDA": 24.4}], "agreement": {"margin": 3.4, "all methods": {"on_each_member's_sign": {"agree": 4, "disagree": 0}, "on_each_pair's_order": {"agree": 5, "disagree": 0, "too_close_to_tell": 1}}, "PBEsol against r²SCAN+rVV10": {"on_each_member's_sign": {"agree": 4, "disagree": 0}, "on_each_pair's_order": {"agree": 5, "disagree": 0, "too_close_to_tell": 1}, "mean_difference": 11.9, "mean_absolute_difference_as_percent_of_the_mean_size": 37.1, "mean_absolute_difference_in_changes_between_members_as_percent_of_their_mean_size": 80.1}, "LDA against r²SCAN+rVV10": {"on_each_member's_sign": {"agree": 4, "disagree": 0}, "on_each_pair's_order": {"agree": 5, "disagree": 0, "too_close_to_tell": 1}, "mean_difference": 4.27, "mean_absolute_difference_as_percent_of_the_mean_size": 22.9, "mean_absolute_difference_in_changes_between_members_as_percent_of_their_mean_size": 49.6}}}, {"quantity": "the gap, in eV", "methods_and_checks": ["DFT in VASP at 0 K, in small ordered cells, from structures that the learned potential PET-MAD proposed. Each functional has its own relaxations, but for the hybrids and any G₀W₀, which are on the r²SCAN+rVV10 structures. Of the checks against measurements that bear on such cells, HSE06 passed 1 and missed none, as the members' records say. None was of a superlattice."], "members": [{"member": "(001)", "note": "Its own record lists a doubt.", "r²SCAN+rVV10": 1.48, "PBEsol": 1.08, "LDA": 1.04, "HSE06": 2.7, "dielectric-dependent hybrid": 2.73, "G₀W₀": 3.18}, {"member": "(100)", "r²SCAN+rVV10": 1.48, "PBEsol": 1.08, "LDA": 1.04, "HSE06": 2.7, "dielectric-dependent hybrid": 2.73}, {"member": "(101)", "note": "Its own record lists a doubt.", "r²SCAN+rVV10": 1.99, "PBEsol": 1.67, "LDA": 1.59, "HSE06": 3.29, "dielectric-dependent hybrid": 3.26}, {"member": "(110)", "note": "Its own record lists a doubt.", "r²SCAN+rVV10": 1.78, "PBEsol": 1.45, "LDA": 1.4, "HSE06": 3.03, "dielectric-dependent hybrid": 3.07}], "agreement": {"margin": 0.02, "all methods": {"on_each_member's_sign": {"agree": 4, "disagree": 0}, "on_each_pair's_order": {"agree": 5, "disagree": 0, "too_close_to_tell": 1}}, "PBEsol against r²SCAN+rVV10": {"on_each_member's_sign": {"agree": 4, "disagree": 0}, "on_each_pair's_order": {"agree": 5, "disagree": 0, "too_close_to_tell": 1}, "mean_difference": -0.362, "mean_absolute_difference_as_percent_of_the_mean_size": 21.5, "mean_absolute_difference_in_changes_between_members_as_percent_of_their_mean_size": 16.9}, "LDA against r²SCAN+rVV10": {"on_each_member's_sign": {"agree": 4, "disagree": 0}, "on_each_pair's_order": {"agree": 5, "disagree": 0, "too_close_to_tell": 1}, "mean_difference": -0.415, "mean_absolute_difference_as_percent_of_the_mean_size": 24.7, "mean_absolute_difference_in_changes_between_members_as_percent_of_their_mean_size": 12.0}, "HSE06 against r²SCAN+rVV10": {"on_each_member's_sign": {"agree": 4, "disagree": 0}, "on_each_pair's_order": {"agree": 5, "disagree": 0, "too_close_to_tell": 1}, "mean_difference": 1.25, "mean_absolute_difference_as_percent_of_the_mean_size": 74.1, "mean_absolute_difference_in_changes_between_members_as_percent_of_their_mean_size": 14.8}, "dielectric-dependent hybrid against r²SCAN+rVV10": {"on_each_member's_sign": {"agree": 4, "disagree": 0}, "on_each_pair's_order": {"agree": 5, "disagree": 0, "too_close_to_tell": 1}, "mean_difference": 1.26, "mean_absolute_difference_as_percent_of_the_mean_size": 75.2, "mean_absolute_difference_in_changes_between_members_as_percent_of_their_mean_size": 7.7}}}]}